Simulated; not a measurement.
{"material": "Si/Si₀.₈₄₃₇₅Ge₀.₀₆₂₅Sn₀.₀₉₃₇₅ on Si(001)", "family": "junctions of silicon, germanium and tin", "design": {"substrate": "Si", "face": "001", "first": "Si", "second": "Si0.84375Ge0.0625Sn0.09375"}, "junction": "Si/Si₀.₈₄₃₇₅Ge₀.₀₆₂₅Sn₀.₀₉₃₇₅ on Si(001)", "substrate": "Si", "face": "001", "method": "VASP. Each layer is strained to the substrate's lattice and relaxed in r²SCAN+rVV10. Its band edges are HSE06's, plus the shift that spin–orbit coupling gives the valence edge in r²SCAN. A superlattice of the two, relaxed in r²SCAN, lines them up. An alloy's conduction edge is the centre of its lowest unfolded valley. Its valence edge comes from the centre of its cell's three top levels, split again by the standard three-band formula, with its parents' calculated splitting under this strain and the cell's own strength of spin–orbit coupling.", "check_against_measurements": {"summary": "Against 19 measured junctions on (001), the barrier for holes missed by 0.10 eV on average, which passed narrowly. Most were measured by only one laboratory each, 17 have pure silicon as one side, and only three differ in tin, by up to 10%. The four barriers for electrons all join silicon to alloys with at most 35% germanium, so those in germanium-rich or tin alloys are unchecked, as are junctions of germanium with its tin alloys, the (110) face and the gaps.", "properties": {"barrier for holes": {"bar": "met", "least_change_taken_as_resolved": "0.2 eV"}, "barrier for electrons": {"bar": "missed, with only four measured junctions against the six needed, though those were 0.05 eV off on average", "least_change_taken_as_resolved": "0.2 eV"}}}, "limits": "The atoms are at rest and the interfaces abrupt. Each layer is taken as coherent and uniform, whether or not it could be grown so. This method's gaps are mostly too small, by up to about 0.3 eV in cubic III–V compounds, 0.5 in cubic II–VI ones and 0.9 in ZnO, so it can close a narrow gap that is really open. Against the centre of the top levels in cells of 256 atoms, in r²SCAN without spin–orbit coupling, an alloy's valence edge was mostly within 0.04 eV, but up to 0.12 too low in alloys of very unlike anions, whose highest, partly localised level lay up to 0.18 above it. The small cell also mixes the valleys, so the conduction edge can lie 0.3 eV above the cell's lowest level, and is then uncertain by about 0.1.", "definition": "A barrier is the step in energy that a carrier meets in passing from the first layer into the second, as the mean of the superlattice's two interfaces. For electrons it is the second layer's conduction edge less the first's, and for holes the first layer's valence edge less the second's.", "barriers_eV": {"HSE06": {"electrons": -0.022, "holes": -0.412}, "HSE06 with spin–orbit coupling": {"electrons": -0.022, "holes": -0.456}}, "alignment_as_calculated": "of type I, with both carriers in the second layer, though its smaller barrier is near enough to zero for the method's error to change the type", "first_layer": {"material": "Si", "cell": "four atoms", "unstrained_a_by_Vegards_law_A": 5.432, "mean_strain_in_plane_percent": 0.0, "strain_along_growth_axis_percent": 0.0, "mean_tensile_stress_in_plane_GPa": 0.0, "mean_bond_lengths_A": {"Si–Si": 2.352}, "band_gap_eV": {"HSE06": 1.138, "HSE06 with spin–orbit coupling": 1.123}, "HSE06_valleys_above_conduction_edge_eV": {"Δ": [-0.0, -0.0, 0.0], "X": [0.15, 0.15, 0.15], "L": [1.1, 1.1, 1.1, 1.1], "Γ": [2.18]}, "r2SCAN_splitting_of_top_two_valence_bands_eV": 0.0, "structure_before_relaxing": {"cell_A": [[3.841, 0.0, 0.0], [0.0, 3.841, 0.0], [0.0, 0.0, 5.432]], "symbols": ["Si", "Si", "Si", "Si"], "positions_A": [[0.0, 0.0, 0.679], [1.92, 0.0, 2.037], [1.92, 1.92, 3.395], [0.0, 1.92, 4.753]]}, "structure_after_relaxing": {"cell_A": [[3.841, 0.0, 0.0], [0.0, 3.841, 0.0], [0.0, 0.0, 5.432]], "symbols": ["Si", "Si", "Si", "Si"], "positions_A": [[0.0, 0.0, 0.679], [1.92, 0.0, 2.037], [1.92, 1.92, 3.395], [0.0, 1.92, 4.753]]}}, "second_layer": {"material": "Si0.84375Ge0.0625Sn0.09375", "cell": "one special quasirandom structure of 32 atoms", "unstrained_a_by_Vegards_law_A": 5.549, "mean_strain_in_plane_percent": -2.11, "strain_along_growth_axis_percent": 1.54, "mean_tensile_stress_in_plane_GPa": -3.5, "mean_bond_lengths_A": {"Ge–Sn": 2.548, "Si–Ge": 2.391, "Si–Si": 2.347, "Si–Sn": 2.513}, "band_gap_eV": {"HSE06": 0.704, "HSE06 with spin–orbit coupling": 0.645}, "HSE06_valleys_above_conduction_edge_eV": {"Δ": [0.0, 0.0, 0.27], "X": [0.07, 0.06, 0.36], "L": [0.97, 0.92, 0.97, 0.97], "Γ": [2.03]}, "splitting_of_top_two_valence_bands_from_its_parents_under_this_strain_eV": 0.091, "small_cells_own_highest_level_above_the_valence_edge_eV": 0.128, "structure_before_relaxing": {"cell_A": [[7.682, 0.0, 0.0], [0.0, 7.682, 0.0], [0.0, 0.0, 11.323]], "symbols": ["Si", "Si", "Si", "Si", "Si", "Si", "Si", "Si", "Si", "Si", "Si", "Si", "Si", "Si", "Si", "Si", "Si", "Si", "Si", "Sn", "Si", "Ge", "Sn", "Si", "Si", "Si", "Si", "Sn", "Si", "Si", "Si", "Ge"], "positions_A": [[0.0, 0.0, 0.708], [1.92, 0.0, 2.123], [1.92, 1.92, 3.538], [0.0, 1.92, 4.954], [0.0, 0.0, 6.369], [1.92, 0.0, 7.784], [1.92, 1.92, 9.2], [0.0, 1.92, 10.615], [0.0, 3.841, 0.708], [1.92, 3.841, 2.123], [1.92, 5.762, 3.538], [0.0, 5.762, 4.954], [0.0, 3.841, 6.369], [1.92, 3.841, 7.784], [1.92, 5.762, 9.2], [0.0, 5.762, 10.615], [3.841, 0.0, 0.708], [5.762, 0.0, 2.123], [5.762, 1.92, 3.538], [3.841, 1.92, 4.954], [3.841, 0.0, 6.369], [5.762, 0.0, 7.784], [5.762, 1.92, 9.2], [3.841, 1.92, 10.615], [3.841, 3.841, 0.708], [5.762, 3.841, 2.123], [5.762, 5.762, 3.538], [3.841, 5.762, 4.954], [3.841, 3.841, 6.369], [5.762, 3.841, 7.784], [5.762, 5.762, 9.2], [3.841, 5.762, 10.615]]}, "structure_after_relaxing": {"cell_A": [[7.682, 0.0, 0.0], [0.0, 7.682, 0.0], [0.0, 0.0, 11.269]], "symbols": ["Si", "Si", "Si", "Si", "Si", "Si", "Si", "Si", "Si", "Si", "Si", "Si", "Si", "Si", "Si", "Si", "Si", "Si", "Si", "Sn", "Si", "Ge", "Sn", "Si", "Si", "Si", "Si", "Sn", "Si", "Si", "Si", "Ge"], "positions_A": [[0.018, -0.022, 0.68], [1.881, -0.017, 2.087], [1.809, 1.925, 3.421], [0.008, 1.925, 4.907], [0.047, -0.011, 6.273], [1.868, 0.002, 7.806], [1.894, 1.92, 9.195], [0.115, 1.92, 10.674], [0.02, 3.859, 0.682], [1.88, 3.857, 2.085], [1.803, 5.758, 3.416], [0.021, 5.76, 4.888], [0.025, 3.856, 6.293], [1.872, 3.839, 7.807], [1.872, 5.761, 9.166], [0.005, 5.757, 10.569], [3.822, -0.0, 0.747], [5.801, 0.003, 2.061], [5.878, 1.921, 3.426], [3.841, 1.928, 4.932], [3.793, -0.019, 6.507], [5.815, -0.107, 7.697], [5.775, 1.944, 9.209], [3.718, 1.921, 10.672], [3.819, 3.837, 0.751], [5.801, 3.838, 2.061], [5.875, 5.761, 3.421], [3.818, 5.757, 4.896], [3.823, 3.865, 6.532], [5.816, 3.95, 7.699], [5.813, 5.738, 9.175], [3.838, 5.757, 10.559]]}}, "superlattice_before_relaxing": {"cell_A": [[7.682, 0.0, 0.0], [0.0, 7.682, 0.0], [0.0, 0.0, 33.199]], "symbols": ["Si", "Si", "Si", "Si", "Si", "Si", "Si", "Si", "Si", "Si", "Si", "Si", "Si", "Si", "Si", "Si", "Si", "Si", "Si", "Si", "Si", "Si", "Si", "Si", "Si", "Si", "Si", "Si", "Si", "Si", "Si", "Si", "Si", "Si", "Si", "Si", "Si", "Si", "Si", "Si", "Si", "Si", "Si", "Si", "Si", "Si", "Si", "Si", "Si", "Si", "Si", "Si", "Si", "Si", "Si", "Si", "Si", "Si", "Si", "Si", "Si", "Si", "Si", "Si", "Si", "Si", "Si", "Sn", "Si", "Ge", "Sn", "Si", "Si", "Si", "Si", "Sn", "Si", "Si", "Si", "Ge", "Si", "Si", "Si", "Si", "Si", "Si", "Si", "Si", "Si", "Si", "Si", "Sn", "Si", "Si", "Si", "Sn"], "positions_A": [[0.0, 0.0, 0.679], [1.92, 0.0, 2.037], [1.92, 1.92, 3.395], [0.0, 1.92, 4.753], [0.0, 0.0, 6.111], [1.92, 0.0, 7.469], [1.92, 1.92, 8.827], [0.0, 1.92, 10.185], [0.0, 0.0, 11.543], [1.92, 0.0, 12.901], [1.92, 1.92, 14.259], [0.0, 1.92, 15.617], [0.0, 3.841, 0.679], [1.92, 3.841, 2.037], [1.92, 5.762, 3.395], [0.0, 5.762, 4.753], [0.0, 3.841, 6.111], [1.92, 3.841, 7.469], [1.92, 5.762, 8.827], [0.0, 5.762, 10.185], [0.0, 3.841, 11.543], [1.92, 3.841, 12.901], [1.92, 5.762, 14.259], [0.0, 5.762, 15.617], [3.841, 0.0, 0.679], [5.762, 0.0, 2.037], [5.762, 1.92, 3.395], [3.841, 1.92, 4.753], [3.841, 0.0, 6.111], [5.762, 0.0, 7.469], [5.762, 1.92, 8.827], [3.841, 1.92, 10.185], [3.841, 0.0, 11.543], [5.762, 0.0, 12.901], [5.762, 1.92, 14.259], [3.841, 1.92, 15.617], [3.841, 3.841, 0.679], [5.762, 3.841, 2.037], [5.762, 5.762, 3.395], [3.841, 5.762, 4.753], [3.841, 3.841, 6.111], [5.762, 3.841, 7.469], [5.762, 5.762, 8.827], [3.841, 5.762, 10.185], [3.841, 3.841, 11.543], [5.762, 3.841, 12.901], [5.762, 5.762, 14.259], [3.841, 5.762, 15.617], [0.018, 7.66, 16.976], [1.881, 7.665, 18.383], [1.809, 1.925, 19.717], [0.008, 1.925, 21.203], [0.047, 7.671, 22.569], [1.868, 0.002, 24.102], [1.894, 1.92, 25.491], [0.115, 1.92, 26.97], [0.02, 3.859, 16.978], [1.88, 3.857, 18.381], [1.803, 5.758, 19.712], [0.021, 5.76, 21.184], [0.025, 3.856, 22.589], [1.872, 3.839, 24.103], [1.872, 5.761, 25.462], [0.005, 5.757, 26.865], [3.822, 7.682, 17.043], [5.801, 0.003, 18.357], [5.878, 1.921, 19.722], [3.841, 1.928, 21.228], [3.793, 7.663, 22.803], [5.815, 7.575, 23.993], [5.775, 1.944, 25.505], [3.718, 1.921, 26.968], [3.819, 3.837, 17.047], [5.801, 3.838, 18.357], [5.875, 5.761, 19.717], [3.818, 5.757, 21.192], [3.823, 3.865, 22.828], [5.816, 3.95, 23.995], [5.813, 5.738, 25.471], [3.838, 5.757, 26.855], [0.018, 7.66, 28.245], [1.881, 7.665, 29.652], [1.809, 1.925, 30.986], [0.008, 1.925, 32.472], [0.02, 3.859, 28.247], [1.88, 3.857, 29.649], [1.803, 5.758, 30.98], [0.021, 5.76, 32.453], [3.822, 7.682, 28.311], [5.801, 0.003, 29.626], [5.878, 1.921, 30.991], [3.841, 1.928, 32.497], [3.819, 3.837, 28.315], [5.801, 3.838, 29.626], [5.875, 5.761, 30.986], [3.818, 5.757, 32.461]]}, "superlattice_after_relaxing": {"cell_A": [[7.682, 0.0, 0.0], [0.0, 7.682, 0.0], [0.0, 0.0, 33.199]], "symbols": ["Si", "Si", "Si", "Si", "Si", "Si", "Si", "Si", "Si", "Si", "Si", "Si", "Si", "Si", "Si", "Si", "Si", "Si", "Si", "Si", "Si", "Si", "Si", "Si", "Si", "Si", "Si", "Si", "Si", "Si", "Si", "Si", "Si", "Si", "Si", "Si", "Si", "Si", "Si", "Si", "Si", "Si", "Si", "Si", "Si", "Si", "Si", "Si", "Si", "Si", "Si", "Si", "Si", "Si", "Si", "Si", "Si", "Si", "Si", "Si", "Si", "Si", "Si", "Si", "Si", "Si", "Si", "Sn", "Si", "Ge", "Sn", "Si", "Si", "Si", "Si", "Sn", "Si", "Si", "Si", "Ge", "Si", "Si", "Si", "Si", "Si", "Si", "Si", "Si", "Si", "Si", "Si", "Sn", "Si", "Si", "Si", "Sn"], "positions_A": [[-0.01, 0.002, 0.608], [1.863, -0.0, 2.066], [1.88, 1.92, 3.426], [0.001, 1.92, 4.823], [0.0, -0.001, 6.166], [1.93, -0.001, 7.499], [1.925, 1.921, 8.854], [0.0, 1.921, 10.211], [0.002, -0.001, 11.572], [1.93, -0.0, 12.925], [1.936, 1.921, 14.282], [-0.007, 1.92, 15.594], [-0.009, 3.836, 0.607], [1.863, 3.84, 2.065], [1.881, 5.761, 3.425], [-0.0, 5.761, 4.819], [0.0, 3.841, 6.166], [1.93, 3.841, 7.499], [1.925, 5.761, 8.854], [0.001, 5.762, 10.21], [0.001, 3.842, 11.573], [1.93, 3.842, 12.926], [1.936, 5.763, 14.285], [-0.001, 5.764, 15.607], [3.845, 0.006, 0.853], [5.815, 0.005, 2.079], [5.799, 1.92, 3.439], [3.837, 1.92, 4.752], [3.839, -0.001, 6.118], [5.751, -0.0, 7.497], [5.756, 1.921, 8.854], [3.84, 1.921, 10.211], [3.839, -0.001, 11.56], [5.752, -0.002, 12.918], [5.746, 1.92, 14.268], [3.849, 1.921, 15.664], [3.844, 3.833, 0.85], [5.815, 3.835, 2.077], [5.798, 5.76, 3.43], [3.838, 5.761, 4.749], [3.839, 3.841, 6.118], [5.751, 3.841, 7.497], [5.756, 5.761, 8.854], [3.84, 5.762, 10.209], [3.84, 3.843, 11.561], [5.752, 3.844, 12.92], [5.748, 5.764, 14.279], [3.845, 5.764, 15.672], [-0.004, 7.69, 16.945], [1.876, 7.698, 18.338], [1.81, 1.929, 19.702], [0.013, 1.927, 21.189], [0.057, 7.67, 22.545], [1.873, 0.002, 24.076], [1.896, 1.921, 25.462], [0.121, 1.921, 26.941], [-0.008, 3.835, 16.939], [1.875, 3.828, 18.325], [1.795, 5.756, 19.638], [0.042, 5.76, 21.157], [0.033, 3.859, 22.567], [1.876, 3.84, 24.078], [1.874, 5.761, 25.431], [0.008, 5.755, 26.829], [3.85, 7.687, 17.041], [5.812, 0.002, 18.364], [5.885, 1.922, 19.717], [3.843, 1.931, 21.21], [3.791, 7.657, 22.771], [5.815, 7.572, 23.96], [5.774, 1.944, 25.477], [3.713, 1.921, 26.942], [3.852, 3.838, 17.037], [5.812, 3.842, 18.364], [5.886, 5.763, 19.716], [3.801, 5.757, 21.148], [3.82, 3.873, 22.797], [5.816, 3.953, 23.963], [5.813, 5.737, 25.441], [3.837, 5.756, 26.823], [0.022, 7.654, 28.209], [1.879, 7.65, 29.627], [1.801, 1.916, 30.942], [-0.006, 1.918, 32.416], [0.028, 3.863, 28.217], [1.879, 3.869, 29.637], [1.808, 5.762, 31.0], [-0.021, 5.761, 32.43], [3.815, 7.678, 28.278], [5.799, 0.002, 29.576], [5.876, 1.919, 30.932], [3.841, 1.918, 32.433], [3.81, 3.84, 28.286], [5.799, 3.836, 29.577], [5.871, 5.76, 30.927], [3.859, 5.761, 32.456]]}, "run_times": ["r²SCAN+rVV10 relaxation of a strained layer in VASP, 2 runs (4 to 32 atoms): 43 to 984 s each on 16 vCPUs (AMD EPYC).", "r²SCAN and HSE06 levels of a strained layer in VASP, 2 runs (4 to 32 atoms): 32 to 1,085 s each on 16 vCPUs (AMD EPYC, Intel Xeon).", "r²SCAN levels of a strained layer, without and with spin–orbit coupling, in VASP, 2 runs (4 to 32 atoms): 29 to 241 s each on 16 vCPUs (AMD EPYC, Intel Xeon).", "r²SCAN relaxation of the superlattice in VASP (96 atoms): 648 s on 60 vCPUs (AMD EPYC)."]}